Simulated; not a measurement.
{"formula": "AgCd2AlTe4", "space_group": "I-42m", "property": "point defect", "of": {"defect": "Al vacancy"}, "method": {"name": "HSE06 supercell at one k-point, with the atoms held where r²SCAN+rVV10 left them after a search in PBEsol, and corrected for its size", "program": "VASP 6.6.1, with our DFT code for the band gap and the permittivities, and pydefect 0.10.1 for the correction", "known_error": "This sort of defect wasn't checked systematically, but donors' levels deeper than 0.1 eV were 0.3 eV from measured ones on average, and anion vacancies' 0.5 eV; it binds localised holes less deeply than our study in r²SCAN, by up to 2 eV in the widest gaps."}, "notes": ["Charges from +3 to −3 were calculated, in a supercell of 48 atoms whose images lie 11.9 Å apart. There, at one mean-value k-point, away from Γ, VASP relaxed 40 defect structures with PBEsol, and then, with r²SCAN+rVV10, the best at each charge that the defect held. A relaxation stops, often at its first step in the second functional, once it is predicted to gain under 4 meV more in the first or 8 meV in the second, and that gain is counted. One that runs out of steps may have up to 50 meV left. The size correction (after Kumagai and Oba) uses a static permittivity of 9.9 to 10.2 by axis.", "The remaining notes are on the crystal's structure and ground state.", "r²SCAN+rVV10 puts Cu's and Ag's filled d levels too high, so such a compound's gap is typically 0.6 to 1.1 eV too narrow, and can close.", "With spin–orbit coupling a gap in r²SCAN+rVV10 is usually too narrow, so it needn't be nearer the real one than the gap without."], "caution": "Some of these results are doubtful; see the notes after them.", "structure": {"cell": {"a": 6.43, "c": 12.526}, "sites": [["Ag", "2a", 0, 0, 0], ["Cd", "4d", 0, 0.5, 0.25], ["Al", "2b", 0, 0, 0.5], ["Te", "8i", 0.2391, 0.2391, 0.3825]], "relaxed_in": "r²SCAN+rVV10", "starting_structure": "a calculated one, made by putting other elements into a structure from the Materials Project or the Crystallography Open Database and relaxing it with the learned potential PET-OMat"}, "values": {"host_band_gap_eV": 1.82, "stable_charges": null, "transition_levels": [{"charges": "+3/+2", "above_valence_band_eV": 0.02, "below_conduction_band_eV": 1.81}, {"charges": "+2/0", "above_valence_band_eV": null, "below_conduction_band_eV": null}, {"charges": "0/-2", "above_valence_band_eV": 0.91, "below_conduction_band_eV": 0.92}, {"charges": "-2/-3", "above_valence_band_eV": 1.23, "below_conduction_band_eV": 0.6}]}, "ground_state": {"method": "r²SCAN+rVV10", "program": "our DFT code", "energy_above_hull_meV_per_atom": 1, "magnetic_order": "none"}, "notes_on_the_results": {"notes": ["VASP then ran HSE06 on eight of the defect's structures and on the perfect cell, with the atoms held. Those are the states that were stable in r²SCAN or might become so, and the hybrid hasn't tested any other charge. The valence-band top is the perfect cell's highest level, moved by r²SCAN's step from its k-point to the true top, and the gap of 1.8 eV is HSE06's by our DFT code. These values leave out spin–orbit coupling, which narrows the ground state's gap by 0.20 eV.", "The study in r²SCAN has these doubts. The closed shell at a charge of +1 came out unstable beside a stable open one, from whose structure it wasn't started. So a lower form or spin of it may have been missed, and its energy and levels aren't settled. With the Fermi level at the conduction-band bottom, Cd on Al's site and a distant vacancy of Cd together cost 1.1 eV less, so there this vacancy may turn into such a pair. The hybrid ran only on its structures, so a level beside a charge of +1 isn't settled here either.", "As the Fermi level rises through the gap, the defect's charge seems to go from +3 to +2, then 0, then −2, then −3. (+3/+2) lies 0.02 eV above the valence-band top and 1.81 eV below the conduction-band bottom. (+2/0) isn't settled, and came out 0.18 eV above the valence-band top and 1.64 eV below the conduction-band bottom. It takes more than one electron at once (negative U), and there the charge +1 lies 0.18 eV higher. (0/−2) lies 0.91 eV above the valence-band top and 0.92 eV below the conduction-band bottom. It takes more than one electron at once (negative U), and there the charge −1 lies 0.12 eV higher. (−2/−3) lies 1.23 eV above the valence-band top and 0.60 eV below the conduction-band bottom.", "Counting from the valence-band top, the study from r²SCAN+rVV10's energies, in the same gap, has (+2/0) at 0.02 eV; (0/−1) at 0.68 eV; (−1/−2) unsettled at 0.86 eV; (−2/−3) at 1.32 eV. That study's energy at a charge of −2 isn't plain r²SCAN's, whose self-interaction tends to spread a carrier. The trapped hole's energy is taken from its orbital, as calculated in the same structure without that carrier. Not all of that study's levels are settled.", "At a charge of −3, its 4 nearest Te (at first 2.63 Å away) move about 0.2 Å inwards. At a charge of −2, with one unpaired electron and 59% of the atoms' spin on two Te, its 4 nearest Te (at first 2.63 Å away) move about 0.25 Å inwards. At a charge of 0, with one unpaired electron and 62% of the atoms' spin on two Te, its 4 nearest Te (at first 2.63 Å away) move by 0.1 to 0.6 Å inwards, and two Te have formed a bond of 2.85 Å. At a charge of +2, with one unpaired electron and 85% of the atoms' spin on four Te, one Te atom nearby moves 2.7 Å, into the empty site, and then has 3 Te at 2.89 to 2.92 Å. At a charge of +3, one Te atom nearby moves 2.4 Å, into the empty site, and then has 3 Te at 2.81 Å.", "With self-interaction taken out, the study in r²SCAN traps a hole 1.32 eV from the valence-band top, at a charge of −2. Methods can differ by half an eV or more on such a carrier, even on one structure.", "At a charge of −1 or above, the vacancy's holes can bond the anions around it in many ways. So further starting structures brought those anions together, or moved one towards the empty site. The most promising new structures, if any, were also relaxed in r²SCAN+rVV10, and count where it finds them clearly lower. A still lower one isn't ruled out. That near the valence-band top, and at so high a charge, (+3/+2) and (+2/0) may not lie in the gap at all, given the error of the correction for the cell's size.", "At a charge of +2 and +3 it has in effect become Te on Al's site beside a vacancy of Te. No barrier to that change was calculated, so a plain vacancy may persist, with other levels. Only the nearest neighbours are listed, so longer bonds may be left out."]}, "run_times": {"this_property": ["Our DFT code, r²SCAN single point, 2 runs (8 atoms): 5 s (32 k-points) and 8 s (147 k-points) on 4 vCPUs.", "Our DFT code, r²SCAN single point with band energies, 3 runs (8 atoms): from 6 s (32 k-points, bands at 3 k-points) to 9 s (75 k-points, bands at 4 k-points) on 4 vCPUs, summing to 24 s.", "Our DFT code, HSE06 single point with band energies (8 atoms, 75 k-points, bands at 1 k-point): 62 s on 16 vCPUs (AMD EPYC).", "Our DFT code, r²SCAN DFPT Γ-point phonons, permittivity and Born charges with their ground state (8 atoms, 5×5×5 k-mesh, further k-points of its own for the field's response): 63 s on 16 vCPUs (AMD EPYC).", "pydefect, finite-size charge corrections, 56 runs: 2 to 3 s each on 4 vCPUs, summing to 1.9 min.", "Its runs, timed or not, include those on the perfect crystal, and the semilocal search for the defect's structures."]}}